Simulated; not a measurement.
{"formula": "YNiSb", "space_group": "F-43m", "property": "relaxed structure and ground state", "method": {"name": "PBE0", "program": "dft", "in_general": "The crystal is relaxed with density functional theory in a plane-wave PAW code, using PBE0, a hybrid functional with a quarter of exact exchange, with spin. DFT starts from a learned potential's guess (PET-MAD or PET-OMat) where that lies near the starting structure, and from the starting structure too where the guess goes far. A few collinear magnetic orders are tried wherever a moment survives, and the relaxation keeps the starting symmetry unless such an order lowers it. All this is at 0 K, for perfectly ordered crystals, without zero-point energy, spin–orbit coupling, a Hubbard U or long-range dispersion forces. Here r²SCAN relaxes each crystal first and searches its magnetic orders. PBE0 then relaxes it again on a coarser k-mesh, and its energy is corrected to the usual mesh by the change that r²SCAN shows between the two. In HSE06, where we tested it, that leaves an error of about 2 meV per atom in an insulator, and up to 20 in a metal. Where both functionals give a crystal no moments and a gap of over 0.15 eV, and r²SCAN shows that the coarser mesh displaces its structure, that is corrected in the same way.", "caveats": ["Elemental Ni's magnetic order and energy are in doubt, since its d orbitals have several states. In our tests in HSE06, a ferromagnet of lower symmetry lay 0.05 eV per atom below the cubic one that was compared."]}, "notes": ["Elemental Ni's magnetic order and energy are in doubt, since its d orbitals have several states. In our tests in HSE06, a ferromagnet of lower symmetry lay 0.05 eV per atom below the cubic one that was compared."], "values": {"volume_Å3_per_atom": 20.99, "density_g_per_cm3": 7.1, "formation_energy_eV_per_atom": -1.096, "band_gap_eV": 1.04, "least_direct_gap_eV": 2.08, "magnetic_order": "none"}, "structure": {"cell": {"a": 6.316}, "sites": [["Y", "4a", 0, 0, 0], ["Ni", "4c", 0.25, 0.25, 0.25], ["Sb", "4b", 0.5, 0.5, 0.5]], "relaxed_in": "PBE0", "starting_structure": "a measured one from the Crystallography Open Database", "before_relaxation": {"space_group": "F-43m", "cell": {"a": 6.312}, "sites": [["Y", "4a", 0, 0, 0], ["Ni", "4c", 0.25, 0.25, 0.25], ["Sb", "4b", 0.5, 0.5, 0.5]]}}, "measured": ["Measured at an unlisted temperature: a = 6.312 Å (Proc. Rare Earth Res. Conf., 11th 2, 642, 1974; COD 1523479). The relaxed volume is 0.2% larger."], "notes_on_the_results": {"notes": ["Relaxed YNiSb: space group F-43m, 3 atoms in the primitive cell, 20.99 Å³ per atom, 7.10 g/cm³", "Neighbours: Y has 4 Ni at 2.73 Å and 6 Sb at 3.16 Å. Ni has 4 Sb at 2.73 Å and 4 Y at 2.73 Å. Sb has 4 Ni at 2.73 Å and 6 Y at 3.16 Å.", "Formation energy: −1.096 eV per atom, from hcp Y (space group P6_3/mmc, ferromagnetic in the lowest state that our search found in PBE0, unlike the real metal), fcc Ni (space group Fm-3m, antiferromagnetic in the lowest state that our search found in PBE0, unlike the real metal) and rhombohedral Sb (space group R-3m).", "Magnetism: no moments. No lower state with moments came from a search in r²SCAN, or from a start with high spins in PBE0.", "r²SCAN had relaxed the crystal to 21.14 Å³ per atom.", "Band gap (PBE0): 1.04 eV, indirect, from Γ to X. The least direct gap is 2.08 eV, at a point near k = (0.17, 0.06, 0). On this structure r²SCAN's gap is 0.40 eV, and its least direct gap is 1.31 eV. Here k is in the reciprocal axes of the conventional cell."]}, "run_times": {"this_calculation": ["r²SCAN single point, 5 runs (3 atoms): from 2 s (5×5×5 k-mesh) to 6 s (864 k-points) on 4 vCPUs, summing to 19 s.", "r²SCAN relaxation (3 atoms, 7×7×7 k-mesh, 4 steps): 9 s on 4 vCPUs (Intel Xeon).", "PBE0 single point, 4 runs (3 atoms): from 6 s (6×6×6 k-mesh) to 33 s (5×5×5 k-mesh, spin-polarised) on 16 vCPUs, summing to 60 s.", "PBE0 relaxation (3 atoms, 5×5×5 k-mesh, 4 steps): 17 s on 16 vCPUs (AMD EPYC).", "r²SCAN single point with band energies, 3 runs (3 atoms, 7×7×7 k-mesh): from 2 s (bands at 11 k-points) to 4 s (bands at 15 k-points) on 4 vCPUs, summing to 10 s.", "PBE0 single point with band energies (3 atoms, 6×6×6 k-mesh, bands at 1 k-point): 7 s on 16 vCPUs (AMD EPYC).", "Together these used 25 vCPU-minutes."]}}